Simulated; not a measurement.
{"formula": "Be2GeSiAs4", "space_group": "I-4", "property": "surface energy and band edges", "of": {"face": "(1 0 1)", "terminations": ["As, with Ge at 0.70 Å beneath it as cut", "Be, with As at 0.64 Å beneath it as cut"]}, "method": {"name": "r²SCAN on a slab", "program": "dft"}, "notes": ["The cut breaks 9.3 Be–As (2.25 to 2.26 Å) and 3.1 Ge–As (2.43 Å) bonds per nm², for the two new faces together.", "The slab's two sides differ, so its energy and stress are their means, and any pair of numbers is in the order of the terminations.", "The slab is bare and stoichiometric. A learned potential (PET-OMat) chose its cut."], "caution": "Some of these results are doubtful; see the notes after them.", "structure": {"cell": {"a": 5.367, "c": 10.745}, "sites": [["Be", "2a", 0, 0, 0], ["Be", "2c", 0, 0.5, 0.25], ["Ge", "2b", 0, 0, 0.5], ["Si", "2d", 0, 0.5, 0.75], ["As", "8g", 0.2274, 0.2441, 0.1273]], "relaxed_in": "r²SCAN", "starting_structure": "a calculated one from the Open Quantum Materials Database", "slab": {"atoms": 40, "thickness_A": 24.0, "surface_cell": {"a": 5.37, "b": 6.58, "gamma": 114.1}}}, "values": {"mean_surface_energy_J_per_m2": null, "ionisation_energy_eV": null, "electron_affinity_eV": null}, "ground_state": {"method": "r²SCAN", "program": "dft", "energy_above_hull_meV_per_atom": 0, "magnetic_order": "none"}, "notes_on_the_results": {"notes": ["As cut, the slab has an electric field inside, from a polar cut or from charge that passes between its sides, and it wasn't relaxed. Another termination of this face needn't have one. Such a field tilts a slab's levels, and makes its energy depend on its thickness. So its figures are unreliable, and none is given as a value.", "The remaining notes are on the crystal's structure and ground state.", "At its size, the gap in r²SCAN is typically 20 to 40% too narrow, by our tests, and can be under half the real one."], "on_the_method": {"known_error": "None applies, since it gives no value."}}, "run_times": {"this_property": ["The learned potential PET-OMat, first guess at the structure, which DFT may not use (8 atoms): 8 s on 4 vCPUs (AMD EPYC).", "The learned potential PET-OMat, screening and relaxations of candidate slabs, 4 runs (at most 128 atoms): from 43 s (1 face) to 5.0 min (14 faces) on 16 vCPUs, summing to 8.1 min.", "r²SCAN single point, 23 runs: from 17 s (16 atoms, 126 k-points) to 6.2 min (80 atoms, 54 k-points, cell with vacuum) on 16 vCPUs (AMD EPYC), summing to 30 min.", "r²SCAN single point, 5 runs: from 19 s (8 atoms, 225 k-points) to 48 s (16 atoms, 112 k-points) on 4 vCPUs (AMD EPYC), summing to 2.5 min.", "r²SCAN relaxation in a fixed cell, 4 runs (cell with vacuum): from 30 s (24 atoms, 16 k-points, 6 steps) to 2.0 min (64 atoms, 15 k-points, 5 steps) on 16 vCPUs (AMD EPYC), summing to 4.6 min.", "r²SCAN single point with band energies, 2 runs (cell with vacuum): 60 s (40 atoms, 25 k-points, bands at 20 k-points) and 2.9 min (64 atoms, 18 k-points, bands at 22 k-points) on 16 vCPUs (AMD EPYC).", "r²SCAN single point with band energies, 2 runs (8 atoms, bands at 1 k-point): 9 s (5×5×5 k-mesh) and 10 s (128 k-points) on 4 vCPUs (AMD EPYC).", "HSE06 single point with band energies (8 atoms, 5×5×5 k-mesh, bands at 2 k-points): 33 s on 16 vCPUs (AMD EPYC).", "HSE06 single point, 2 runs (cell with vacuum): 6.6 min (24 atoms, 9 k-points) and 21 min (48 atoms, 6 k-points) on 16 vCPUs (AMD EPYC).", "Together these used 20 vCPU-hours.", "These runs were for 6 cuts of its faces together."]}}